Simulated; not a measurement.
{"film": "amorphous In–Ga–Zn oxide (In:Ga:Zn = 5:1:3)", "defect": "one added H", "method": "Plane-wave PAW DFT in VASP 6.6.1, with the potentials In_d, Ga_d_GW, Zn, O and H, at 450 eV, in a periodic amorphous cell of about 72 metal atoms, made self-consistent at the one k-point (¼, ¼, ¼). Each run begins with a rough one in PBEsol, which in a charged cell gives a BRMIX warning, as it starts from neutral atoms. Every run is a single point at a structure that r²SCAN relaxed in our DFT code, in a cell that a learned potential had quenched. A defect's structure is a minimum from a search about one site. It needn't be the lowest there, nor its charge the stable one. The cell has one defect for about 100 O, and a uniform background cancels any charge. Its O are matched to the perfect film's by the least movement, which also names any vacant site, and a distance from the defect is from the nearest of that site and its H. r²SCAN and LAK are meta-GGAs, and HSE06 is a screened hybrid. A quadrupole coupling, as NMR sees it, is C_Q = eQV_zz/h, where V_zz is the largest principal value in size of the electric field gradient at the nucleus, with the atoms at rest and no spin. η is that tensor's asymmetry, from 0 to 1, and near 1 the sign of C_Q means little. Q is 2.85783 for ²H, −25.58 for ¹⁷O, 772 for ¹¹⁵In, 107 for ⁷¹Ga and 122 for ⁶⁷Zn, in mb (Pyykkö, Mol. Phys. 116, 1328, 2018), the last good to 8%. The cores are frozen, so their polarisation is left out. The atoms described are any H, any hydroxyl's O, the nearest metal to any H on metal and, where electrons are trapped, the nearby metal or pair of metals whose spheres gain most s electrons in r²SCAN. Beside an H, those must also match the metals that hold the electrons in our DFT code. If that leaves no O or no metal, the most changed one is added, which is that within 4 Å whose 1s level the defect moves most, up or down. In, Ga and Zn count as bonded to O within 2.65, 2.35 and 2.5 Å, and to H within 2.45, 2.2 and 2.25, and H to O within 1.3.", "film's_making": "The film is modelled by 6 cubic, periodic and stoichiometric cells of 168 atoms, with no surface and no hydrogen of their own. A learned potential cooled each from a melt, at 10 K/ps from 1,900 to 700 K, at no pressure. 2 more of this film's cells were dropped for beginning to crystallise. r²SCAN relaxed the cells to zero pressure, though a cube keeps a shear stress of about 1 GPa, and aged them: it put a vacancy (neutral, and +2) or a proton at each O, or a hydride beside each metal atom, relaxed, undid that and relaxed again, and kept any form that was over 0.04 eV lower with no O–O or metal–metal bond. A wider search can still find lower ones. A sputtered or ALD film isn't made so, and its structure may differ.", "known_errors": "Against PySCF's r²SCAN with all electrons in 11 small molecules, the gradients at In, Ga and Zn were on average 10 to 12% too small with the usual potentials, and 2 to 4% with semicore ones, which free the next s and p shells. With either they were about 4% too small at O, and 3% too large at H. In four cells of amorphous InGaZnO₄, semicore potentials raised In's by 10%, Ga's by 9% and Zn's by 4%. No value here is corrected for that. In five defects' cells with the usual potentials, a cutoff of 600 eV or four k-points moved an element's in r²SCAN by under 1% on average. No larger cell was tried, and no second code has repeated a film.", "lab_check": "Against seven measured couplings of Zn, Ga and O in crystalline oxides and hydroxides, r²SCAN's median miss was 20%, which misses our bar of 15%, LAK's 20% and HSE06's 18%. r²SCAN's were 20 to 26% too small at three Ga, 43% at the one Zn, and up to 17% too large at three O. With semicore potentials, which we tried afterwards, its median miss was 18%. We found none at In or H, or in a film.", "series": "Quadrupole couplings: added H atoms in amorphous In–Ga–Zn oxide (In:Ga:Zn = 5:1:3)", "cell": {"name": "cell 5, site 89", "atoms_with_no_defect": "In40 Ga8 Zn24 O96", "side_Å": 12.97, "film's_density_g/cm³": 6.31}, "charge": "−1", "hydrogen_is": "a hydroxyl", "atoms_within_4_Å_of_the_defect_or_described_below,_by_their_numbers_in_this_cell,_xyz_in_Å": "H 168: 0.00 0.00 0.00; O 97: 0.82 -0.50 -0.02; O 163: -1.71 -1.17 0.58; O 91: 0.08 1.57 1.79; O 149: -1.18 0.15 -2.20; Zn 66: 0.54 -0.81 -2.37; Zn 59: -1.41 0.31 2.12; In 5: 0.05 -2.54 0.37; In 22: 2.04 0.61 1.44; Ga 44: -2.45 -0.60 -1.06; O 120: 2.06 2.25 -0.07; O 89: 0.56 -2.63 -1.74; In 26: 0.27 3.26 0.35; O 148: 2.17 0.25 -2.52; Zn 54: 1.77 2.15 -2.06; Zn 67: -1.71 2.15 -2.15; O 109: 3.41 -0.73 0.44; O 114: -1.68 3.10 -0.40; Ga 40: 3.43 -0.54 -1.41; O 79: 0.07 2.74 -2.74; O 106: -3.79 0.60 -0.79; O 157: -0.21 -3.10 2.46; O 146: -2.93 1.61 2.16; O 164: 2.05 -3.35 0.66; Ga 43: 2.33 0.06 4.00", "about_this_form": ["Its H is bonded as at charge +1, and metals nearby trap the two further electrons. Except in Ga-rich films with no In, such forms nearly always lie over their site's form at +1 in HSE06, even with the Fermi level at the conduction edge.", "The film doesn't go back once this defect is undone, so its changes include a lasting rearrangement."], "nuclei": [{"nucleus": "²H of atom 168", "is": "a hydroxyl's H", "neighbours_(and_how_many_O_each_metal_has)": "nearest O at 0.965 and 2.15 Å; its O has In at 2.20 Å (5 O), In at 2.21 Å (6 O), Zn at 2.38 Å (5 O)", "C_Q_MHz": {"r²SCAN": 0.299, "LAK": 0.3, "HSE06": 0.302}, "η": {"r²SCAN": 0.02, "LAK": 0.03, "HSE06": 0.02}}, {"nucleus": "¹⁷O of atom 97", "is": "a hydroxyl's O", "neighbours_(and_how_many_O_each_metal_has)": "In at 2.20 Å (5 O), In at 2.21 Å (6 O), Zn at 2.38 Å (5 O); H at 0.965 Å", "from_the_defect_Å": 0.97, "in_the_perfect_film": "Ga at 1.81 Å (4 O), In at 2.07 Å (5 O), In at 2.24 Å (6 O)", "moved_from_there_Å": 2.97, "in_the_perfect_film_in_r²SCAN": {"C_Q_MHz": -2.7, "η": 0.94}, "C_Q_MHz": {"r²SCAN": -6.18, "LAK": -6.56, "HSE06": -6.15}, "η": {"r²SCAN": 0.24, "LAK": 0.19, "HSE06": 0.28}}, {"nucleus": "⁷¹Ga of atom 43", "is": "a metal with a share of the trapped electrons", "neighbours": "O at 1.88, 1.95 and 1.97 Å; nearest metal In at 2.64 Å", "from_the_defect_Å": 4.63, "in_the_perfect_film": "O at 1.81, 1.85, 1.88 and 1.89 Å; nearest metal In at 3.04 Å", "moved_from_there_Å": 0.33, "s_electrons_gained_in_r²SCAN": 0.12, "in_the_perfect_film_in_r²SCAN": {"C_Q_MHz": -9.8, "η": 0.26}, "C_Q_MHz": {"r²SCAN": -20.5, "LAK": -22.4, "HSE06": -21.6}, "η": {"r²SCAN": 0.31, "LAK": 0.27, "HSE06": 0.31}}], "other_atoms_within_4_Å": {"columns": "the atom (and its neighbours), its distance from the defect in Å, C_Q in MHz in the perfect film in r²SCAN, the same here in r²SCAN, LAK and HSE06, and η here in r²SCAN", "rows": ["O 163 (In2GaZn, was InGaZn) 2.15 3.52 -2.91 -2.80 -3.01 0.90", "O 91 (In3Zn) 2.38 -1.21 -2.09 -2.06 -2.13 0.80", "O 149 (GaZn3) 2.50 2.88 3.23 3.10 3.31 0.49", "Zn 66 (5 O, was 4 O) 2.56 13.2 11.6 12.0 12.0 0.82", "Zn 59 (4 O) 2.56 17.8 -19.1 -19.6 -19.9 0.89", "In 5 (6 O, was 5 O) 2.56 256 -104 -104 -112 0.82", "In 22 (5 O) 2.57 202 169 -180 182 0.93", "Ga 44 (4 O) 2.74 -9.2 -7.8 -7.7 -8.2 0.69", "O 120 (In3Zn) 3.05 -1.78 -2.06 -1.96 -2.15 0.26", "O 89 (In2Zn2) 3.20 1.02 -0.48 -0.42 -0.53 0.43", "In 26 (5 O) 3.29 -125 141 140 148 0.66", "O 148 (InGaZn2) 3.34 -2.07 -2.63 -2.59 -2.71 0.43", "Zn 54 (4 O) 3.46 -16.3 -12.2 -12.5 -12.9 0.82", "Zn 67 (4 O) 3.48 -8.9 -8.8 -9.0 -9.0 0.51", "O 109 (In3Ga, was In2Ga) 3.52 2.77 -2.92 -2.79 -2.99 0.90", "O 114 (In2Zn) 3.55 5.54 5.49 5.12 5.79 0.39", "Ga 40 (4 O) 3.75 -9.8 24.3 24.3 25.0 0.41", "O 79 (InZn2) 3.88 4.47 4.48 4.10 4.65 0.47", "O 106 (GaZn2) 3.92 2.26 1.94 1.80 2.03 0.56", "O 157 (In3Zn) 3.97 2.53 2.37 2.11 2.62 0.54", "O 146 (In2Zn2) 3.98 2.91 2.91 2.72 3.06 0.39", "O 164 (In4) 3.99 2.44 2.47 2.31 2.62 0.67"]}, "run_times": ["r²SCAN ground state, with core levels and field gradients, in VASP, 2 runs (168 to 169 atoms): 848 to 881 s each on 16 vCPUs (Intel Xeon).", "LAK ground state, with core levels and field gradients, in VASP (169 atoms): 943 s on 16 vCPUs (AMD EPYC).", "HSE06 ground state, with core levels and field gradients, in VASP (169 atoms): 3,871 s on 16 vCPUs (AMD EPYC)."]}